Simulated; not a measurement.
{"formula": "TlCu2Br3", "space_group": "Cmcm", "property": "spin–orbit splittings at the band edges", "method": {"name": "r²SCAN with spin–orbit coupling", "program": "dft", "known_error": "In our tests on 11 semiconductors with no atom heavier than tellurium, r²SCAN's split-off energies were typically 5% under the measured ones (in Carrier and Wei, arXiv:cond-mat/0403409), while its gaps are usually too narrow, and its spin splittings have had only one test against measurement (Sakano et al., arXiv:1205.3005)."}, "notes": ["The bands, and so the gap, were made self-consistent with spin–orbit coupling, with no atom moved.", "The crystal has an inversion, which with time reversal keeps every level twofold, so no band's spins are split.", "Coordinates of k are in the reciprocal axes of the conventional cell.", "The remaining notes are on the crystal's structure and ground state.", "r²SCAN binds monovalent Cu in halides too weakly against divalent Cu and the metal, by 0.3 to 0.5 eV for each Cu atom in our tests against measurement. So it makes the real CuCl, CuBr and CuI unstable, and halides with less Cu too stable.", "r²SCAN+rVV10 puts Cu's and Ag's filled d levels too high, so such a compound's gap is typically 1 to 2 eV too narrow, and can close.", "With spin–orbit coupling a gap in r²SCAN+rVV10 is usually too narrow, so it needn't be nearer the real one than the gap without."], "values": {"r²SCAN_gap_without_the_coupling_eV": 2.13, "r²SCAN_gap_with_the_coupling_eV": 1.91, "valence_top_at": "near k = (0, 0, 0.29)", "conduction_bottom_at": "zone-boundary point k = (0, 1, 0)", "valence_spin_splitting_meV": 0, "valence_spin_splitting_coefficient_α_eV_Å": 0, "conduction_spin_splitting_meV": 0, "conduction_spin_splitting_coefficient_α_eV_Å": 0}, "structure": {"cell": {"a": 9.803, "b": 12.402, "c": 5.135}, "sites": [["Tl", "4c", 0, 0.2015, 0.25], ["Cu", "8e", 0.3248, 0, 0], ["Br", "4c", 0, 0.6126, 0.25], ["Br", "8g", 0.2053, 0.8661, 0.25]], "relaxed_in": "r²SCAN+rVV10", "starting_structure": "a calculated one, made by putting other elements into a structure from the Materials Project or the Crystallography Open Database and relaxing it with the learned potential PET-OMat"}, "ground_state": {"method": "r²SCAN+rVV10", "program": "dft", "energy_above_hull_meV_per_atom": 28, "magnetic_order": "none"}, "notes_on_the_results": {"notes": ["Without the coupling, neither edge is a threefold level that lies clear of the other bands, so no split-off energy is given."]}, "run_times": {"this_property": ["r²SCAN single point, 2 runs (12 atoms): 5 s (32 k-points) and 11 s (120 k-points) on 4 vCPUs (AMD EPYC).", "r²SCAN single point with band energies, 2 runs (12 atoms, 32 k-points): 8 s (bands at 10 k-points) and 16 s (bands at 57 k-points) on 4 vCPUs (AMD EPYC).", "r²SCAN+SOC single point with band energies (12 atoms, 32 k-points, with a search for the band edges over many further k-points): 10 s on 16 vCPUs (Intel Xeon).", "Together these used 5.3 vCPU-minutes."]}}